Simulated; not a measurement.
{"formula": "BaCuBi", "space_group": "P6_3/mmc", "property": "plasma frequency and Fermi velocity", "method": {"name": "r²SCAN+rVV10", "program": "The DFT code and BoltzTraP2 26.3.1", "known_error": "In our tests on 28 metals, its plasma frequencies missed the measured ones by 13% in the median and were mostly too high, most of all in the magnets Fe and FeSn, at 1.7 and 2.6 times the measured."}, "notes": ["BoltzTraP2 interpolated the bands from 264 irreducible k-points. The sums over the Fermi surface are at 300 K, without spin–orbit coupling. The plasma frequency is Drude's, unscreened. All electrons are taken to have one mean free path λ, which isn't calculated. Correlations that make electrons heavier are left out."], "caution": "Some of these results are doubtful; see the notes after them.", "structure": {"cell": {"a": 4.691, "c": 9.525}, "sites": [["Ba", "2a", 0, 0, 0], ["Cu", "2c", "1/3", "2/3", 0.25], ["Bi", "2d", "1/3", "2/3", 0.75]], "relaxed_in": "r²SCAN+rVV10", "starting_structure": "a measured one from the Crystallography Open Database"}, "values": {"plasma_frequency_eV": 0.49, "rms_fermi_velocity_1e5_m_per_s": 2.89, "resistivity_times_mean_free_path_1e-16_ohm_m2": 712, "lowest_plasma_frequency_eV": 0.28, "highest_plasma_frequency_eV": 0.57, "resistivity_times_mean_free_path_along_best_axis_1e-16_ohm_m2": 572, "resistivity_times_mean_free_path_along_worst_axis_1e-16_ohm_m2": null}, "ground_state": {"method": "r²SCAN+rVV10", "program": "dft", "energy_above_hull_meV_per_atom": 62, "magnetic_order": "none"}, "notes_on_the_results": {"notes": ["The plasma frequency is 0.57 eV in the ab plane and 0.28 along c, with a root mean square of 0.49.", "The resistivity times λ is 572 × 10⁻¹⁶ Ω m² in the ab plane and 1400 along c, with a harmonic mean of 712. A product of over 999 isn't given as a value, since it is only rough, and the k-mesh's noise can make it far too low.", "In this method it has few carriers, whose number rests on a slight overlap of the bands, so these figures are only rough.", "The remaining notes are on the crystal's structure and ground state.", "The ground state's bands, in r²SCAN+rVV10, touch or overlap only slightly, and that functional can close a real gap.", "Spin–orbit coupling takes the ground state's density of states at the Fermi level from 0.04 to 0.08 per eV per atom."]}, "run_times": {"this_property": ["r²SCAN+rVV10 single point with band energies, 2 runs (6 atoms, 324 k-points): 8 s (bands at 42 k-points) and 10 s (bands at 96 k-points) on 4 vCPUs (AMD EPYC).", "r²SCAN+rVV10 single point with band energies, 3 runs (6 atoms, 324 k-points): from 7 s to 15 s (both of those: bands at 320 k-points) on 16 vCPUs, summing to 34 s.", "BoltzTraP2, band interpolation and Boltzmann transport, 3 runs (6 atoms, 6 bands): from 3 s (42 irreducible k-points) to 4 s (96 irreducible k-points) on 4 vCPUs (Intel Xeon), summing to 10 s.", "Together these used 11 vCPU-minutes."]}}